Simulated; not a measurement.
{"formula": "BaPdAu11", "space_group": "C2/m", "property": "Bader charges", "method": {"name": "r²SCAN, with Bader's analysis of the density", "program": "our DFT code", "known_error": "In our tests on over 100 crystals, our DFT code's and VASP's mean charges of an element differed by 0.01 e in the median, and by about 0.3 e at most, in perchlorates, where our DFT code's match a calculation with all the electrons."}, "notes": ["Sites are numbered by element in the order of the structure's list, and are given only where an element's atoms differ by 0.05 e or more.", "A Bader charge is not an oxidation state: in a salt it's usually smaller, and in an alloy it also counts how the atoms share the space.", "Our own script averages the atoms' charges, and gives any maximum of the density on a bond between two like atoms of a non-metal or metalloid to those atoms.", "Electrons between the atoms, as in an electride, count as an atom's unless the density has a maximum there.", "The values leave out spin–orbit coupling."], "values": {"mean_charges_e": {"Ba": 1.42, "Pd": 0.0, "Au": -0.13}, "charges_of_unlike_sites_e": {"Au1": -0.13, "Au2": -0.11, "Au3": -0.16, "Au4": -0.11}, "mean_basin_volumes_Å3": {"Ba": 23.2, "Pd": 16.0, "Au": 19.5}}, "structure": {"cell": {"a": 5.706, "b": 13.435, "c": 7.137, "beta": 112}, "sites": [["Ba", "2a", 0, 0, 0], ["Pd", "2c", 0, 0, 0.5], ["Au", "2d", 0, 0.5, 0.5], ["Au", "4e", 0.25, 0.25, 0], ["Au", "8j", 0.1093, 0.3904, 0.2211], ["Au", "8j", 0.1515, 0.174, 0.3557]], "relaxed_in": "r²SCAN", "starting_structure": "a calculated one from the Alexandria database"}, "ground_state": {"method": "r²SCAN", "program": "our DFT code", "energy_above_hull_meV_per_atom": 11, "magnetic_order": "none"}, "run_times": {"this_property": ["Our DFT code, r²SCAN single point with Bader charges (13 atoms, 420 k-points): 29 s on 16 vCPUs (AMD EPYC)."]}}